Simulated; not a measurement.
{"formula": "CuAuAl2Te4", "space_group": "I-4", "property": "spin–orbit splittings at the band edges", "method": {"name": "r²SCAN with spin–orbit coupling", "program": "dft", "known_error": "In our tests on 11 semiconductors with no atom heavier than tellurium, r²SCAN's split-off energies were typically 5% under the measured ones (in Carrier and Wei, arXiv:cond-mat/0403409), while its gaps are usually too narrow, and its spin splittings have had only one test against measurement (Sakano et al., arXiv:1205.3005)."}, "notes": ["The bands, and so the gap, were made self-consistent with spin–orbit coupling, with no atom moved.", "The remaining notes are on the crystal's structure and ground state.", "r²SCAN+rVV10 puts Cu's and Ag's filled d levels too high, so such a compound's gap is typically 0.6 to 1.1 eV too narrow, and can close.", "With spin–orbit coupling a gap in r²SCAN+rVV10 is usually too narrow, so it needn't be nearer the real one than the gap without."], "structure": {"cell": {"a": 6.12, "c": 12.072}, "sites": [["Cu", "2a", 0, 0, 0], ["Au", "2c", 0, 0.5, 0.25], ["Al", "2b", 0, 0, 0.5], ["Al", "2d", 0, 0.5, 0.75], ["Te", "8g", 0.2388, 0.2521, 0.88]], "relaxed_in": "r²SCAN+rVV10", "starting_structure": "a calculated one from the Open Quantum Materials Database"}, "values": {"r²SCAN_gap_without_the_coupling_eV": 1.31, "r²SCAN_gap_with_the_coupling_eV": 1.16, "valence_top_at": "Γ", "conduction_bottom_at": "Γ", "valence_split_off_energy_eV": 0.47, "valence_spin_splitting_meV": 0, "valence_spin_splitting_coefficient_α_eV_Å": 0.17, "conduction_spin_splitting_meV": 0, "conduction_spin_splitting_coefficient_α_eV_Å": 0.08}, "ground_state": {"method": "r²SCAN+rVV10", "program": "dft", "energy_above_hull_meV_per_atom": 24, "magnetic_order": "none"}, "notes_on_the_results": {"notes": ["Without the coupling, the valence edge at Γ has three levels within 71 meV. With it, the second pair of levels there lies 46 meV lower than the first, and the third 493 meV lower. That fits one threefold level which the crystal field has split, with a split-off energy of 466 meV, though the levels' orbitals weren't examined.", "Without the coupling, the conduction edge isn't a threefold level that lies clear of the other bands, so it gets no split-off energy.", "Spins at the valence edge: the band's two branches lie within 1 meV of each other. Near Γ they part by 2αk, with a linear coefficient α of 0.17 eV Å across [0 0 1] and next to nothing along it. The spins turn the opposite way to k as k goes round the point, in Dresselhaus's pattern. Their component along any one axis makes up at most 50% of their squared length, with each direction of k weighted by its splitting squared. Rashba's pattern makes up 0% of the spins' squared length, with the same weights.", "Spins at the conduction edge: the band's two branches lie within 1 meV of each other. Near Γ they part by 2αk, with a linear coefficient α of 0.08 eV Å across [0 0 1] and next to nothing along it. The spins turn the opposite way to k as k goes round the point, in Dresselhaus's pattern. Their component along any one axis makes up at most 50% of their squared length, with each direction of k weighted by its splitting squared. Rashba's pattern makes up 0% of the spins' squared length, with the same weights."]}, "run_times": {"this_property": ["r²SCAN single point, 2 runs (8 atoms): 12 s (4×4×4 k-mesh) and 18 s (200 k-points) on 4 vCPUs (AMD EPYC).", "r²SCAN single point with band energies, 2 runs (8 atoms, 4×4×4 k-mesh): 18 s (bands at 28 k-points) and 24 s (bands at 62 k-points) on 4 vCPUs (AMD EPYC).", "r²SCAN+SOC single point with band energies (8 atoms, 4×4×4 k-mesh, with a search for the band edges over many further k-points): 24 s on 16 vCPUs (AMD EPYC).", "Together these used 11 vCPU-minutes."]}}